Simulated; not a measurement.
{"formula": "Bi3MnSe6", "space_group": "R3", "property": "band gap", "method": {"name": "HSE06, without phonons or spin–orbit coupling", "program": "dft", "known_error": "In our tests HSE06 and r²SCAN disagreed on which magnets are half-metals, as on Co₂MnSi and Co₂FeSi, and we have no test of one spin's gap against measurement."}, "notes": ["HSE06 exaggerates a metal's splitting of the spins, and can make a half-metal of one that really has no such gap, or no moments.", "The calculation keeps the crystal's symmetry, so it could miss a gap that needs orbitals or charges to order, or atoms to pair.", "The remaining notes are on the crystal's structure and ground state.", "Without a U, r²SCAN+rVV10 can turn an insulating sulfide or selenide with moments into a metal, as r²SCAN did GaV₄S₈ in our tests, though most such metals had no gap in HSE06 either.", "r²SCAN+rVV10 can give a metal moments that are too large, or that the real one lacks, and can choose the wrong order."], "caution": "The crystal's structure or ground state is in some doubt; see the notes after the results.", "values": {"band_gap_eV": 0.0, "gap_of_one_spin_eV": 1.9}, "structure": {"cell": {"a": 7.137, "c": 18.988}, "sites": [["Bi", "3a", 0, 0, 0], ["Bi", "3a", 0, 0, 0.1991], ["Bi", "3a", 0, 0, 0.4889], ["Mn", "3a", 0, 0, 0.6903], ["Se", "9b", 0.006, 0.3813, 0.4286], ["Se", "9b", 0.0608, 0.6859, 0.2692]], "relaxed_in": "r²SCAN+rVV10", "starting_structure": "a calculated one from the Alexandria database"}, "ground_state": {"method": "r²SCAN+rVV10", "program": "dft", "energy_above_hull_meV_per_atom": 100, "band_gap_eV": 0.0, "band_gap_with_spin_orbit_eV": 0.0, "magnetic_order": "ferromagnetic"}, "notes_on_the_results": {"notes": ["It is a half-metal in HSE06: the minority spin has a gap of 1.90 eV, with the Fermi level about 0.1 eV above the gap's lower edge.", "In r²SCAN+rVV10 it is a half-metal too.", "The remaining notes are on the crystal's structure and ground state.", "The Mn ions lie on a symmetry axis and, by a rough count from the net moment, may have their d level partly filled. Uniform strains that split it led to no clearly lower state, but no run started from a Jahn–Teller distortion that alternates from ion to ion. So r²SCAN+rVV10 could have missed a gap that needs such a distortion, or an order of the orbitals or charges."]}, "run_times": {"this_property": ["HSE06 single point with band energies (10 atoms, 4×4×4 k-mesh, bands at 4 k-points, spin-polarised): 2.2 min on 16 vCPUs (AMD EPYC).", "HSE06 single point with band energies (10 atoms, 4×4×4 k-mesh, bands at 4 k-points, spin-polarised): 53 s on 32 vCPUs (AMD EPYC).", "PBEsol+U single point, 2 runs (10 atoms, 2×2×2 k-mesh, spin-polarised): 7 to 9 s each on 4 vCPUs (AMD EPYC).", "PBEsol+U search for the lowest filling of the orbitals (10 atoms, 2×2×2 k-mesh, spin-polarised, light settings): 6 s on 4 vCPUs (AMD EPYC).", "Together these used 65 vCPU-minutes."]}}